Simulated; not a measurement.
{"formula": "C6H8Br2Cl4N4Pd", "space_group": "C2/c", "property": "spin–orbit splittings at the band edges", "method": {"name": "r²SCAN with spin–orbit coupling", "program": "dft", "known_error": "In our tests on 11 semiconductors with no atom heavier than tellurium, r²SCAN's split-off energies were typically 5% under the measured ones (in Carrier and Wei, arXiv:cond-mat/0403409), while its gaps are usually too narrow, and its spin splittings have had only one test against measurement (Sakano et al., arXiv:1205.3005)."}, "notes": ["The bands, and so the gap, were made self-consistent with spin–orbit coupling, with no atom moved.", "The crystal has an inversion, which with time reversal keeps every level twofold, so no band's spins are split.", "Coordinates of k are in the reciprocal axes of the conventional cell.", "The remaining notes are on the crystal's structure and ground state.", "In a crystal of molecules, the gap in r²SCAN+rVV10 was typically 35 to 45% narrower than by G₀W₀ in our tests."], "values": {"r²SCAN_gap_without_the_coupling_eV": 2.04, "r²SCAN_gap_with_the_coupling_eV": 1.99, "valence_top_at": "zone-boundary point k = (1, 0, 0)", "conduction_bottom_at": "zone-boundary point k = (0.5, 0.5, −0.5)", "valence_spin_splitting_meV": 0, "valence_spin_splitting_coefficient_α_eV_Å": 0, "conduction_spin_splitting_meV": 0, "conduction_spin_splitting_coefficient_α_eV_Å": 0}, "structure": {"cell": {"a": 16.209, "b": 7.189, "c": 14.146, "beta": 115.74}, "sites": [["Pd", "4c", 0.25, 0.25, 0], ["C", "8f", 0.0155, 0.1978, 0.5727], ["C", "8f", 0.03, 0.2682, 0.4918], ["C", "8f", 0.1615, 0.2753, 0.6326], ["N", "8f", 0.0989, 0.2039, 0.6589], ["N", "8f", 0.1209, 0.3153, 0.5307], ["H", "8f", 0.0456, 0.1459, 0.9239], ["H", "8f", 0.1131, 0.1599, 0.7335], ["H", "8f", 0.1519, 0.3719, 0.4874], ["H", "8f", 0.2326, 0.2985, 0.684], ["Br", "8f", 0.0505, 0.3028, 0.1478], ["Cl", "8f", 0.1677, 0.0179, 0.8831], ["Cl", "8f", 0.1799, 0.4735, 0.873]], "relaxed_in": "r²SCAN+rVV10", "starting_structure": "a measured one from the Crystallography Open Database"}, "ground_state": {"method": "r²SCAN+rVV10", "program": "dft", "energy_above_hull_meV_per_atom": 184, "magnetic_order": "none"}, "notes_on_the_results": {"notes": ["Without the coupling, neither edge is a threefold level that lies clear of the other bands, so no split-off energy is given."]}, "run_times": {"this_property": ["r²SCAN single point, 2 runs (50 atoms): 7 s (15 k-points) and 17 s (64 k-points) on 16 vCPUs (AMD EPYC).", "r²SCAN single point with band energies, 2 runs (50 atoms, 15 k-points): 19 s (bands at 41 k-points) and 24 s (bands at 61 k-points) on 16 vCPUs (AMD EPYC).", "r²SCAN+SOC single point with band energies (50 atoms, 15 k-points, with a search for the band edges over many further k-points): 35 s on 16 vCPUs (AMD EPYC).", "Together these used 27 vCPU-minutes."]}}